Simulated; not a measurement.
{"formula": "Ca2MgMoN4", "space_group": "Pmn2_1", "property": "Bader charges", "method": {"name": "r²SCAN, with Bader's analysis of the density", "program": "our DFT code", "known_error": "In our tests on over 100 crystals, our DFT code's and VASP's mean charges of an element differed by 0.01 e in the median, and by about 0.3 e at most, in perchlorates, where our DFT code's match a calculation with all the electrons."}, "notes": ["Sites are numbered by element in the order of the structure's list, and are given only where an element's atoms differ by 0.05 e or more.", "A Bader charge is not an oxidation state: in a salt it's usually smaller, and in an alloy it also counts how the atoms share the space.", "Our own script averages the atoms' charges, and gives any maximum of the density on a bond between two like atoms of a non-metal or metalloid to those atoms.", "The remaining notes are on the crystal's structure and ground state.", "The gap in r²SCAN is typically 20 to 30% too narrow, by our tests."], "structure": {"cell": {"a": 7.074, "b": 6.424, "c": 5.386}, "sites": [["Ca", "4b", 0.2469, 0.1761, 0], ["Mg", "2a", 0, 0.3477, 0.4823], ["Mo", "2a", 0, 0.6615, 0.973], ["N", "2a", 0, 0.3949, 0.1008], ["N", "2a", 0, 0.6385, 0.635], ["N", "4b", 0.2274, 0.8066, 0.0479]], "relaxed_in": "r²SCAN", "starting_structure": "a calculated one from the Alexandria database"}, "values": {"mean_charges_e": {"Ca": 1.48, "Mg": 1.7, "Mo": 2.2, "N": -1.72}, "charges_of_unlike_sites_e": {"N1": -1.7, "N2": -1.64, "N3": -1.76}, "mean_basin_volumes_Å3": {"Ca": 13.2, "Mg": 5.7, "Mo": 12.1, "N": 19.5}}, "ground_state": {"method": "r²SCAN", "program": "our DFT code", "energy_above_hull_meV_per_atom": 35, "magnetic_order": "none"}, "run_times": {"this_property": ["Our DFT code, r²SCAN single point with Bader charges (16 atoms, 160 k-points): 39 s on 4 vCPUs (AMD EPYC)."]}}